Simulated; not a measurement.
{"material": "amorphous Ge₁₉Te₆₃Se₁₈", "family": "selector and phase-change alloys", "design": {"base": "Te", "second": "Ge", "second_percent": 19, "third": "Se", "third_percent": 18, "fourth": null, "fourth_percent": 0}, "nominal_atomic_percent": {"Ge": 19.0, "Se": 18.0, "Te": 63.0}, "method": "One cell of this glass, which learned potentials quenched from the melt and DFT then relaxed. One cell's values scatter about the glass's. The melts were cooled under a load, which was chosen to bring six trial glasses near their measured densities. So fast a quench leaves more disorder than a real glass has, and the composition may really crystallise or unmix. VASP then calculated the cells in r²SCAN+rVV10 at one k-point, without spin. A cell counts as relaxed if no force is over 0.15 eV/Å. A learned potential proposes how the ions follow a strain or a field, and directions in which it slides are pinned. That can leave one cell's modulus a fifth too high. The moduli are Voigt's averages, an upper bound. Neighbours are counted within 0.4 Å of the sum of their covalent radii but not across four-membered rings, and their means are over the atoms. The mean bond length averages each kind of bond's median. The formation energy is from the elements' crystals and molecules, whose runs had their own cutoff and k-meshes, with no correction. The electrons' responses are plain r²SCAN's. The spectrum is of independent electrons on a finer mesh, with the empty bands raised by HSE06's shift. Tauc's line is fitted where α is 100,000 to 400,000 per cm. The index is at 1550 nm, from that spectrum alone. The index leaves out the defects' absorption, below the Tauc gap or under 0.25 eV in r²SCAN. A nearly gapless cell's index can be a fifth from the others'.", "check_against_measurements": {"summary": "Against measurements on chalcogenide films and glasses, this method's mean error, and its root-mean-square error in a change, were: density 3% low and 4% (32 cases, and 1 with no value); Young's modulus 14% low and 20% (32 cases); index 7% high and 11% (18 cases); dielectric constant κ 4% high and 24% (8 cases, and 2 with no value); Tauc gap 22% low and 29% (27 cases). Over amorphous materials of all sorts, they were 1% high and 2% for 50 bond lengths, and 1% high and 13% for 53 coordination numbers. Between like materials the Tauc gap did no better than predicting no change. There were too few cases to judge dielectric constant κ. No formation energy or thermal conductivity was compared.", "properties": {"density": {"bar": "met", "least_change_taken_as_resolved": "10%"}, "Young's modulus": {"bar": "missed, with an error in a change of 20%, against a bar of 13% and 44% for predicting no change", "least_change_taken_as_resolved": "22%"}, "refractive index": {"bar": "missed, with an error in a change of 11%, against a bar of 3.5% and 22% for predicting no change", "least_change_taken_as_resolved": "13%"}, "mean bond length": {"bar": "missed, with an error in a change of 2.7% among films, against a bar of 2% and 22% for predicting no change", "least_change_taken_as_resolved": "4%"}, "mean coordination number": {"bar": "missed, with an error in a change of 13% (15% among films), against a bar of 10% and 69% for predicting no change", "least_change_taken_as_resolved": "17%"}}, "failed": {"Tauc gap, between like materials": "an error in a change of 29%, against a bar of 9% and 24% for predicting no change"}}, "atoms_in_the_cell": {"Ge": 19, "Se": 18, "Te": 63}, "density_g_per_cm3": 5.141, "youngs_modulus_gpa": 13.83, "mean_coordination": 2.52, "mean_bond_length_angstrom": 2.644, "formation_energy_ev_per_atom": 0.019, "bulk_modulus_gpa": 12.115, "shear_modulus_gpa": 5.28, "failures": [], "structure_from_the_learned_potential": {"cubic_cell_side_angstrom": 15.153, "positions_angstrom": {"Ge": [[11.459, 6.78, 8.679], [2.273, 8.726, 0.041], [12.41, 9.929, 14.054], [0.875, 7.5, 5.476], [12.941, 8.966, 11.697], [7.647, 3.805, 14.873], [12.374, 13.465, 11.934], [0.277, 11.353, 10.978], [6.827, 6.009, 2.424], [8.361, 12.559, 4.562], [2.74, 1.863, 11.623], [2.573, 12.426, 8.398], [14.375, 5.085, 7.767], [10.106, 12.748, 14.734], [13.738, 1.942, 1.396], [0.758, 9.698, 2.471], [3.525, 9.201, 7.347], [7.188, 13.925, 2.096], [10.161, 9.963, 2.061]], "Se": [[10.396, 11.113, 13.001], [2.974, 8.848, 2.334], [11.446, 11.854, 1.332], [0.11, 8.995, 11.081], [12.084, 5.087, 7.132], [1.652, 10.609, 7.161], [9.251, 14.316, 3.207], [14.818, 9.347, 4.532], [6.317, 12.143, 3.453], [13.182, 14.798, 1.208], [3.266, 7.62, 5.574], [9.108, 6.726, 8.674], [4.614, 13.023, 7.49], [2.593, 11.844, 10.724], [15.057, 8.668, 0.468], [13.291, 3.142, 14.523], [0.866, 14.017, 8.094], [6.473, 5.853, 0.068]], "Te": [[6.513, 7.655, 6.085], [7.78, 5.638, 11.726], [12.125, 9.109, 7.613], [14.063, 12.38, 8.96], [0.799, 0.489, 12.876], [14.184, 5.49, 0.009], [1.213, 2.155, 9.056], [0.692, 3.739, 6.039], [9.487, 0.86, 12.018], [5.441, 0.781, 8.535], [3.02, 10.88, 13.928], [7.574, 13.424, 14.712], [6.949, 3.059, 9.348], [2.97, 4.272, 8.515], [7.053, 1.694, 5.467], [1.159, 1.845, 1.955], [11.46, 1.279, 4.85], [11.832, 7.979, 2.264], [8.013, 9.515, 0.678], [1.845, 4.896, 0.272], [6.434, 2.126, 13.274], [0.351, 12.202, 1.919], [11.347, 7.317, 14.813], [14.428, 12.24, 13.243], [10.981, 13.1, 6.916], [0.263, 5.52, 3.974], [11.255, 0.082, 8.69], [5.78, 10.382, 6.803], [8.808, 2.784, 7.282], [11.803, 2.341, 11.033], [4.725, 4.59, 3.078], [0.201, 7.451, 7.974], [14.602, 4.115, 10.2], [4.068, 4.316, 11.054], [2.865, 6.74, 13.644], [12.362, 6.428, 11.109], [9.242, 8.354, 6.571], [5.397, 6.345, 9.292], [8.212, 13.274, 7.057], [11.613, 10.516, 9.928], [8.532, 8.271, 12.367], [9.689, 4.405, 13.341], [10.082, 10.585, 4.587], [13.242, 1.213, 6.993], [9.136, 4.993, 3.072], [3.527, 13.977, 1.926], [0.367, 0.577, 4.342], [3.687, 8.421, 9.84], [7.696, 9.536, 10.016], [12.472, 3.288, 3.324], [11.53, 15.015, 14.215], [6.46, 11.448, 11.598], [8.39, 2.627, 1.915], [8.93, 13.874, 10.407], [13.946, 0.413, 10.958], [3.741, 14.265, 14.326], [4.471, 15.086, 10.939], [3.869, 1.971, 14.34], [5.496, 0.735, 2.399], [5.398, 9.479, 13.285], [6.814, 8.556, 3.03], [1.175, 13.109, 4.444], [5.222, 3.803, 5.61]]}}, "structure_relaxed_by_dft": {"cubic_cell_side_angstrom": 15.185, "positions_angstrom": {"Ge": [[11.427, 6.772, 8.674], [2.333, 8.901, 0.057], [12.472, 10.327, 14.047], [0.679, 7.502, 5.557], [12.822, 9.474, 11.616], [7.785, 3.569, 14.889], [11.585, 13.188, 11.786], [0.478, 11.592, 10.906], [6.669, 5.858, 2.269], [8.128, 12.477, 4.816], [2.83, 1.871, 11.778], [2.755, 12.428, 8.209], [14.358, 5.093, 7.936], [10.052, 13.047, 15.087], [14.021, 1.88, 1.415], [0.705, 9.73, 2.552], [3.403, 9.155, 7.246], [6.878, 13.804, 2.295], [10.191, 9.993, 2.216]], "Se": [[10.31, 11.469, 13.237], [2.959, 9.033, 2.393], [11.405, 11.979, 1.557], [15.184, 9.299, 11.155], [12.056, 4.766, 7.527], [1.621, 10.671, 7.005], [8.893, 14.301, 3.48], [14.696, 9.334, 4.537], [6.129, 11.944, 3.655], [13.435, 14.791, 1.202], [3.085, 7.396, 5.667], [9.071, 6.633, 8.529], [4.72, 12.844, 7.054], [2.841, 11.693, 10.515], [15.133, 8.879, 0.431], [13.959, 2.912, 14.445], [1.328, 14.264, 8.068], [6.448, 5.548, 15.079]], "Te": [[6.252, 7.265, 6.367], [8.638, 5.305, 11.683], [12.025, 8.789, 7.2], [14.352, 12.701, 8.856], [0.361, 15.166, 12.475], [14.253, 5.347, 0.012], [1.261, 2.22, 9.136], [0.72, 3.826, 6.244], [9.759, 1.497, 12.297], [5.36, 0.805, 8.452], [3.263, 10.842, 13.788], [7.418, 13.429, 14.951], [6.983, 2.955, 9.274], [3.174, 4.441, 8.708], [6.753, 1.56, 5.413], [1.327, 1.963, 2.264], [11.538, 1.155, 4.481], [11.98, 8.09, 2.166], [7.975, 9.522, 0.86], [1.733, 5.239, 0.724], [6.762, 1.882, 13.146], [0.164, 12.242, 2.171], [11.377, 7.928, 14.664], [14.813, 12.602, 13.184], [10.789, 13.636, 6.883], [14.939, 5.51, 4.251], [11.025, 0.665, 8.562], [5.782, 10.117, 6.754], [8.645, 2.809, 6.996], [12.283, 2.757, 11.038], [4.558, 4.459, 2.926], [15.078, 7.607, 8.039], [14.921, 4.209, 10.381], [4.366, 4.049, 11.201], [2.943, 6.735, 13.931], [12.376, 6.854, 11.102], [9.244, 8.459, 6.495], [5.452, 6.424, 8.977], [8.074, 13.1, 7.358], [11.856, 11.268, 9.837], [8.51, 8.008, 12.406], [10.069, 4.369, 13.856], [10.11, 10.73, 4.747], [13.187, 1.076, 6.716], [8.935, 4.89, 3.072], [3.224, 13.736, 1.737], [0.835, 0.655, 4.631], [3.788, 8.531, 9.767], [7.981, 9.215, 9.934], [12.433, 3.263, 2.997], [11.456, 0.106, 14.616], [6.745, 11.113, 11.655], [8.246, 2.473, 1.996], [9.269, 14.337, 10.797], [13.511, 0.26, 10.451], [4.002, 14.251, 14.174], [4.594, 15.135, 10.937], [4.122, 1.866, 14.335], [5.068, 0.454, 2.568], [5.549, 9.149, 13.27], [6.494, 8.395, 2.877], [1.65, 13.168, 4.341], [4.824, 3.589, 5.506]]}}, "run_times": ["melt and quench on a learned NEP in LAMMPS, and an anneal on PET-MAD-S 1.6, 6 runs (100 atoms): 673 to 1,241 s each on 4 vCPUs (AMD EPYC, Intel Xeon).", "r²SCAN+rVV10 relaxation in VASP, 6 runs (100 atoms): 994 to 2,488 s each on 16 vCPUs (AMD EPYC, Intel Xeon).", "r²SCAN response to a field in VASP, 2 runs (100 atoms): 2,287 to 7,754 s each on 16 vCPUs (Intel Xeon).", "r²SCAN+rVV10 force constants in VASP, 2 runs (100 atoms): 720 to 729 s each on 16 vCPUs (AMD EPYC).", "r²SCAN+rVV10 elastic constants in VASP, 6 runs (100 atoms): 1,198 to 2,299 s each on 16 vCPUs (AMD EPYC, Intel Xeon).", "HSE06 levels in VASP, 4 runs (100 atoms): 135 to 316 s each on 16 vCPUs (AMD EPYC, Intel Xeon).", "r²SCAN optical spectrum in VASP, 4 runs (100 atoms): 642 to 1,200 s each on 16 vCPUs (AMD EPYC, Intel Xeon).", "r²SCAN response to a field in VASP, with no result, 2 runs: 125 to 9,834 s each on 16 vCPUs (AMD EPYC, Intel Xeon)."]}